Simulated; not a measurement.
{"formula": "Ca6AuSb2", "space_group": "P-62m", "property": "relaxed structure and formation energy", "method": {"name": "r²SCAN+rVV10", "program": "dft"}, "notes": ["A learned potential took the relaxation's first steps, and DFT finished it. No distortion of lower symmetry was looked for, except any that an order of spins or orbitals brings, so the crystal may be unstable against one.", "The values with spin–orbit coupling rest on a further run, with no atom moved. All the others leave it out.", "The hull is built from a list of measured and predicted phases of these elements, in the same method. Most of those were relaxed by a learned potential and then loosely by DFT, which in a few left the potential's cell as it was.", "In our tests the cohesive energies of 22 transition metals missed by 0.4 eV per atom on average, and a compound carries its elements' errors in proportion.", "The states at the Fermi level are averaged over about 0.1 eV.", "A label such as Ca1 counts that element's sites, in the structure's order.", "The formation energy is relative to fcc Ca, fcc Au and rhombohedral Sb.", "Our list of phases has no other structure of this formula, so none was compared."], "structure": {"cell": {"a": 8.257, "c": 4.57}, "sites": [["Ca", "3f", 0.4084, 0, 0], ["Ca", "3g", 0.7527, 0, 0.5], ["Au", "1a", 0, 0, 0], ["Sb", "2d", "1/3", "2/3", 0.5]], "relaxed_in": "r²SCAN+rVV10", "before_relaxation": {"source": "a calculated one from the Alexandria database", "space_group": "P-62m", "cell": {"a": 8.35, "c": 4.589}, "sites": [["Ca", "3f", 0.4074, 0, 0], ["Ca", "3g", 0.7514, 0, 0.5], ["Au", "1a", 0, 0, 0], ["Sb", "2d", "1/3", "2/3", 0.5]]}}, "values": {"formation_energy_eV_per_atom": -0.9, "energy_above_hull_meV_per_atom": 19, "cohesive_energy_eV_per_atom": 3.42, "band_gap_eV": 0.0, "states_at_fermi_level_per_eV_per_atom": 0.14, "unenhanced_sommerfeld_coefficient_mJ_per_K2_per_mol_of_atoms": 0.32, "density_g_per_cm3": 4.19, "volume_Å3_per_atom": 29.98, "magnetic_order": "none", "formation_energy_with_spin_orbit_eV_per_atom": -0.908, "band_gap_with_spin_orbit_eV": 0.0, "states_at_fermi_level_with_spin_orbit_per_eV_per_atom": 0.15, "dimensions_of_bonding": 3, "is_polar": false, "nearest_neighbours_Å": {"Ca–Au": 3.06, "Ca–Sb": 3.17}, "neighbours": {"Ca1": "1 Au at 3.37 Å, 4 Sb at 3.39 Å and 6 Ca (2 at 3.65 and 4 at 3.72 Å)", "Ca2": "2 Au at 3.06 Å, 2 Sb at 3.17 Å and 8 Ca (2 at 3.54, 2 at 3.65 and 4 at 3.72 Å)", "Au": "9 Ca (6 at 3.06 and 3 at 3.37 Å) [tricapped trigonal prism]", "Sb": "9 Ca (3 at 3.17 and 6 at 3.39 Å) [tricapped trigonal prism]"}, "lowest_mixture_of_other_formulas": [{"formula": "Ca5Sb3", "space_group": "Pnma", "share_of_atoms": 0.444, "formation_energy_eV_per_atom": -1.196, "structure_is_from": "the Materials Project"}, {"formula": "Ca5Au2", "space_group": "C2/c", "share_of_atoms": 0.389, "formation_energy_eV_per_atom": -0.541, "structure_is_from": "the Materials Project"}, {"formula": "Ca2Sb", "space_group": "I4/mmm", "share_of_atoms": 0.167, "formation_energy_eV_per_atom": -1.066, "structure_is_from": "the Materials Project"}], "energy_above_that_mixture_meV_per_atom": 19}, "notes_on_the_results": {"notes": ["The relaxed crystal is itself among the listed phases, one from Alexandria.", "No moments survive from a start with parallel spins."], "on_the_method": {"known_error": "On compounds with a large volume per atom in our tests, it missed measured formation enthalpies by 0.06 eV per atom and volumes by 1.7% on average. Its competing phases and elements may have used any of our builds. Put on one zero, their energies agreed within 0.13 meV per atom in nine of ten, but about one magnetic run in fifty ended in another state."}}, "run_times": {"relaxation_and_ground_state": ["The learned potential PET-MAD, first guess at the structure, which DFT may not use (9 atoms): 16 s on 4 vCPUs (AMD EPYC).", "r²SCAN+rVV10 single point, 4 runs (9 atoms): from 13 s (200 k-points, light settings) to 28 s (200 k-points, spin-polarised, light settings) on 4 vCPUs (AMD EPYC), summing to 94 s.", "r²SCAN+rVV10 relaxation (9 atoms, 200 k-points, 5 steps): 14 s on 16 vCPUs (AMD EPYC).", "r²SCAN+rVV10 single point with band energies (9 atoms, 225 k-points, bands at 98 k-points): 16 s on 16 vCPUs (AMD EPYC).", "r²SCAN+rVV10 single point with density of states (9 atoms, 112 k-points, 896-point k-mesh for the density of states): 12 s on 16 vCPUs (AMD EPYC).", "r²SCAN+rVV10+SOC single point with density of states (9 atoms, 112 k-points, 896-point k-mesh for the density of states): 32 s on 16 vCPUs (AMD EPYC).", "Together these used 27 vCPU-minutes."]}}